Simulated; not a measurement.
{"formula": "SnGe7", "space_group": "P-43m", "property": "surface energy and work function", "of": {"face": "(1 0 0)", "termination": "half a plane of Ge, with 2 Ge at 1.40 Å and SnGe at 2.90 Å beneath it as cut"}, "method": {"name": "r²SCAN on a slab", "program": "dft", "known_error": "In our r²SCAN tests, work functions were 0.2 eV too low on average and up to 0.7 (37 faces of 16 crystals), and five elements' mean surface energies within 21% of measurement; compounds' are untested."}, "notes": ["The surface stress is rough: in our test on one face of a metal, it went from 0.8 to 1.9 N/m with the mesh and the thickness.", "The cut leaves half of one plane on each side, and a face that ends in a whole plane can have very different values.", "The cut breaks 11.9 Ge–Ge (2.48 Å) bonds per nm², for the two new faces together.", "The slab is bare and stoichiometric. A learned potential (PET-OMat) chose its cut and starting positions, from which r²SCAN relaxed it. A reconstruction may have been missed, and no other thickness was tried.", "The values leave out spin–orbit coupling.", "The remaining notes are on the crystal's structure and ground state.", "r²SCAN puts grey tin, the reference for Sn, about 0.1 eV per atom too far below white tin, the metal (against the real difference in Mehl et al., arXiv:2010.07168). So a metal's formation energy can be about 0.1 eV too high for each Sn atom, as our fit to measured intermetallics also finds, with a wide scatter. That changes its energy above the hull only where elemental Sn is a competing phase."], "caution": "Some of these results are doubtful; see the notes after them.", "values": {"surface_energy_J_per_m2": 1.02, "work_function_eV": null, "tensile_surface_stress_averaged_over_directions_N_per_m": 1.1, "outer_atoms_move_out_from_slab_middle_A": {"Ge": {"least": -0.71, "greatest": -0.03}}}, "structure": {"cell": {"a": 5.795}, "sites": [["Sn", "1a", 0, 0, 0], ["Ge", "3c", 0, 0.5, 0.5], ["Ge", "4e", 0.2584, 0.2584, 0.2584]], "relaxed_in": "r²SCAN", "starting_structure": "an ordered model of a disordered alloy, made by putting other elements into a structure from the Materials Project or the Crystallography Open Database and relaxing it with the learned potential PET-OMat", "slab": {"atoms": 48, "thickness_A": 17.4, "surface_cell": {"a": 5.79, "b": 11.59, "gamma": 90.0}}}, "ground_state": {"method": "r²SCAN", "program": "dft", "energy_above_hull_meV_per_atom": 35, "magnetic_order": "none"}, "notes_on_the_results": {"notes": ["The crystal has next to no gap, but the slab has one of 0.23 eV, and its Fermi level is taken at the middle of that. So its levels are unreliable, and aren't given as values.", "Relaxing forms new Ge–Ge bonds of 2.58 Å in place of severed ones.", "It moves Ge atoms by up to 1.4 Å, so the values are of a face that has rearranged, and may no longer end as it was cut.", "Another cut of this face gives 0.99 J/m², as the mean of its two sides.", "Another cut of this face gives 1.01 J/m².", "The remaining notes are on the crystal's structure and ground state.", "The ground state's bands, in r²SCAN, touch or overlap only slightly, and that functional can close a real gap."]}, "run_times": {"this_property": ["The learned potential PET-OMat, first guess at the structure, which DFT may not use (8 atoms): 7 s on 4 vCPUs (Intel Xeon).", "The learned potential PET-OMat, screening and relaxations of candidate slabs, 3 runs (at most 112 atoms): from 36 s (1 face) to 2.8 min (9 faces) on 16 vCPUs (AMD EPYC), summing to 4.6 min.", "r²SCAN relaxation in a fixed cell, 5 runs (cell with vacuum): from 46 s (32 atoms, 25 k-points, 7 steps) to 2.8 min (48 atoms, 28 k-points, 6 steps) on 16 vCPUs (AMD EPYC), summing to 8.9 min.", "r²SCAN single point, 7 runs: from 25 s (16 atoms, 588 k-points) to 2.4 min (48 atoms, 50 k-points, cell with vacuum) on 16 vCPUs (AMD EPYC), summing to 8.7 min.", "r²SCAN single point, 2 runs (8 atoms): 69 s (980 k-points) and 90 s (1,120 k-points) on 4 vCPUs (AMD EPYC).", "r²SCAN single point with band energies, 2 runs (48 atoms, 50 k-points, bands at 18 k-points, cell with vacuum): 2.5 to 3.0 min each on 16 vCPUs (AMD EPYC).", "Together these used 7.6 vCPU-hours.", "These runs were for 5 cuts of its faces together."]}}